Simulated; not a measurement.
{"formula": "CsNaMnSe3", "space_group": "P2_1/m", "property": "relaxed structure and formation energy", "method": {"name": "r²SCAN+rVV10", "program": "dft"}, "notes": ["A learned potential took the relaxation's first steps, and DFT finished it. No distortion of lower symmetry was looked for, except any that an order of spins or orbitals brings, so the crystal may be unstable against one.", "The hull is built from a list of measured and predicted phases of these elements, in the same method. Most of those were relaxed by a learned potential and then loosely by DFT, which in a few left the potential's cell as it was.", "In our tests the cohesive energies of 22 transition metals missed by 0.4 eV per atom on average, and a compound carries its elements' errors in proportion.", "A label such as Se1 counts that element's sites, in the structure's order.", "Our list of phases has no other structure of this formula, so none was compared.", "Without a U, r²SCAN+rVV10 can turn an insulating sulfide or selenide with moments into a metal, as r²SCAN did GaV₄S₈ in our tests, though most such metals had no gap in HSE06 either.", "r²SCAN+rVV10 can give a metal moments that are too large, or that the real one lacks, and can choose the wrong order."], "caution": "Some of these results are doubtful; see the notes after them.", "structure": {"cell": {"a": 7.271, "b": 6.9, "c": 7.486, "beta": 114.04}, "sites": [["Cs", "2e", 0.1891, 0.25, 0.4907], ["Na", "2e", 0.5387, 0.25, 0.1697], ["Mn", "2e", 0.942, 0.25, 0.9115], ["Se", "2e", 0.7182, 0.25, 0.5826], ["Se", "4f", 0.1954, 0.0012, 0.9448]], "relaxed_in": "r²SCAN+rVV10", "before_relaxation": {"source": "a calculated one from the Alexandria database", "space_group": "Cmcm", "cell": {"a": 7.424, "b": 13.918, "c": 7.062}, "sites": [["Cs", "4c", 0, 0.2405, 0.25], ["Na", "4c", 0, 0.5819, 0.25], ["Mn", "4c", 0, 0.9527, 0.25], ["Se", "4c", 0, 0.7861, 0.25], ["Se", "8e", 0.2157, 0, 0]]}}, "values": {"formation_energy_eV_per_atom": -0.995, "energy_above_hull_meV_per_atom": 94, "cohesive_energy_eV_per_atom": 3.24, "band_gap_eV": 0.0, "states_at_fermi_level_per_eV_per_atom": 0.3, "unenhanced_sommerfeld_coefficient_mJ_per_K2_per_mol_of_atoms": 0.7, "density_g_per_cm3": 4.34, "volume_Å3_per_atom": 28.58, "magnetic_order": "ferromagnetic", "kind_of_order_is_decided_in_this_method": true, "net_moment_μB_per_formula_unit": 3.0, "dimensions_of_bonding": 3, "is_polar": false, "nearest_neighbours_Å": {"Mn–Se": 2.33, "Na–Se": 2.82, "Cs–Se": 3.6}, "neighbours": {"Cs": "8 Se at 3.60 to 3.79 Å [2 more Se at 4.45 Å]", "Na": "5 Se (1 at 2.82, 2 at 2.93 and 2 at 2.97 Å) [distorted NaSe₅ square pyramid]", "Mn": "5 Se (1 at 2.33 and 4 at 2.46 Å) [MnSe₅ square pyramid]", "Se1": "1 Mn at 2.33 Å, 1 Na at 2.82 Å and 4 Cs (2 at 3.60, 1 at 3.62 and 1 at 3.76 Å)", "Se2": "2 Mn at 2.46 Å (97° apart), 2 Na at 2.93 and 2.97 Å and 2 Cs at 3.74 and 3.79 Å"}, "shortest_distances_of_other_pairs_Å": {"Mn–Mn": 3.67, "Cs–Mn": 3.96, "Na–Mn": 3.97}, "lowest_mixture_of_other_formulas": [{"formula": "Cs2Mn3Se4", "space_group": "Ibam", "share_of_atoms": 0.5, "formation_energy_eV_per_atom": -1.233, "structure_is_from": "the Materials Project"}, {"formula": "Na2Se2", "space_group": "P6_3/mmc", "share_of_atoms": 0.222, "formation_energy_eV_per_atom": -0.987, "structure_is_from": "the Materials Project"}, {"formula": "Cs2Se3", "space_group": "Cmc2_1", "share_of_atoms": 0.139, "formation_energy_eV_per_atom": -1.013, "structure_is_from": "the Materials Project"}, {"formula": "Na2Se3", "space_group": "Pnma", "share_of_atoms": 0.139, "formation_energy_eV_per_atom": -0.809, "structure_is_by_analogy": true}], "energy_above_that_mixture_meV_per_atom": 94}, "notes_on_the_results": {"notes": ["The states at the Fermi level are averaged over about 0.1 eV. Its bands overlap so little that this average may be what gives it most of them, so they and the Sommerfeld coefficient are only rough.", "The crystal's relaxation began in space group Cmcm with 12 atoms in the primitive cell, and didn't keep that symmetry.", "Through its 5 Se, Na shares edges with 2 Na and 2 Mn, and corners with 5 Mn. Through its 5 Se, Mn shares edges with 2 Na and 2 Mn, and corners with 5 Na. That count leaves out Cs.", "The formation energy is relative to bcc Cs, bcc Na, antiferromagnetic δ-Mn (lower in r²SCAN+rVV10 than its usual form) and trigonal Se.", "It has no gap, as the valence and conduction bands overlap, by at least 0.17 eV."], "on_the_method": {"known_error": "On compounds with a large volume per atom in our tests, it missed measured formation enthalpies by 0.06 eV per atom and volumes by 1.7% on average. Its competing phases and elements may have used any of our builds. Put on one zero, their energies agreed within 0.13 meV per atom in nine of ten, but about one magnetic run in fifty ended in another state."}}, "run_times": {"relaxation_and_ground_state": ["The learned potential PET-OMat, first guess at the structure, which DFT may not use (12 atoms): 13 s on 4 vCPUs (AMD EPYC).", "r²SCAN+rVV10 single point (12 atoms, 36 k-points, spin-polarised): 33 s on 4 vCPUs (Intel Xeon).", "r²SCAN+rVV10 single point, 18 runs (spin-polarised): from 15 s (12 atoms, 128 k-points, light settings) to 2.1 min (48 atoms, 48 k-points, light settings) on 16 vCPUs (Intel Xeon), summing to 12 min.", "r²SCAN+rVV10 relaxation, 3 runs (spin-polarised): from 47 s (12 atoms, 120 k-points, 5 steps) to 2.0 min (24 atoms, 128 k-points, 5 steps) on 16 vCPUs (Intel Xeon), summing to 4.5 min.", "r²SCAN+rVV10 single point with band energies, 5 runs (12 atoms, 240 k-points, spin-polarised): from 36 s (bands at 44 k-points) to 79 s (bands at 213 k-points) on 16 vCPUs (Intel Xeon), summing to 4.3 min.", "Together these used 5.7 vCPU-hours."]}}